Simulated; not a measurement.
{"material": "Nb₃Ge on 4H-SiC(000-1)", "family": "contacts to silicon carbide", "design": {"semiconductor": "4H-SiC", "face": "(000-1)", "contact": "Nb3Ge"}, "name": "Nb₃Ge on 4H-SiC(000-1)", "semiconductor": "4H-SiC", "semiconductor_face": "(000-1)", "contact": "Nb3Ge", "contact_structure": "A15", "contact_space_group": "Pm-3n", "spin": "none, so any magnetic order is left out", "terminating_element": null, "segregated_element": null, "method": "Periodic cells of alternating semiconductor and contact, each with two interfaces and its own orientation of the contact, which takes the strain. The learned potential PET-MAD chose each cell's endings and arrangement. Our DFT code then relaxed all but the semiconductor's middle in r²SCAN (PAW, 480 eV). A barrier joins r²SCAN's Fermi level to the bulk's HSE06 band edges through the electrostatic potential in that middle, with spin–orbit coupling in the valence edge. It is the named face's, and the interface energy is the mean of that face's and the opposite one's. The interface energy is against the bulk semiconductor and the strained contact, whose strain energy is the learned potential's, at the chemical potentials given, which are in the middle of any range that is left free, and against the pure element for any added atoms. That with no reservoir has each cell at the potentials that favour it least, of those that the two crystals allow. A relaxation has settled once its forces are under 0.12 eV/Å and the next step promises under 0.03 eV, or once they are under 0.35 eV/Å and two steps have gained under 0.03 eV.", "check_against_measurements": {"summary": "This method failed its comparison with measurements on such contacts. Against 8 published barriers of cleanly laid or reacted contacts on bare 6H-SiC, it was 0.39 eV off (root mean square), and 0.18 eV too high on average. Seven more, on oxygen-covered 3C-SiC, were 0.71 eV too low. Over all 15, the difference between two contacts was 0.51 eV off, which is worse than the 0.41 eV of predicting none, and had the right sign in only 12 of 23 pairs that differ by 0.2 eV or more. Most compounds, and interface energies, are unchecked. The calculated gaps are 0.11 to 0.14 eV under the measured ones in Hara's thesis (Kyoto University). So these values are this method's, and aren't known to be a real contact's.", "properties": {}}, "notes": ["with one cell, the barrier is that of the arrangement found, and another search could give a different one", "on this polar face the barrier is rough, as the potential's slope in the semiconductor's middle is followed in a straight line to the face", "every interface is clean and at 0 K; the search lets the outer 3 to 4 Å of each crystal mix, which for a reactive metal can take up most or all of the contact, as that may be only 11 Å thick", "the search is short and can miss the lowest arrangement, and the barriers have no image lowering or band bending", "the k-mesh is shifted to leave out the zone's centre, so states at a band's very edge aren't sampled; a negative barrier means that the Fermi level lies in the band, and its size is rough", "VASP supplied the band edges' small steps from the k-mesh to the true extrema, and the spin–orbit shift", "the search could add or remove outer atoms, so the element that meets the contact needn't be the one that usually ends this face"], "electron_barrier_eV": 1.35, "hole_barrier_eV": 1.79, "hse06_band_gap_eV": 3.14, "interface_energy_J_per_m2": 1.55, "interface_energy_with_no_reservoir_J_per_m2": 2.05, "values_are": "means over the cells", "cells_without_a_result": 0, "barrier_standard_error_eV": 0.27, "barrier_standard_error_is": "from the 0.27 eV by which such a contact's cells usually scatter", "chemical_potentials_against_the_elements_eV": {"Si": -0.36, "C": -0.36, "Nb": -0.22, "Ge": -0.67}, "cells": [{"contact_face": "(210)", "contact_strains_percent": [6.9, 3.5], "area_angstrom2": 65.5, "formula": "C64Ge11Nb37Si73", "electron_barrier_eV": 1.35, "hole_barrier_eV": 1.79, "interface_energy_J_per_m2": 1.55, "rough_electron_barrier_at_the_opposite_face_eV": 0.93, "k_mesh": [6, 2, 1], "largest_force_eV_per_angstrom": 0.301, "relaxation_settled": true, "thickest_mixed_layer_angstrom": 0.0, "contact_atoms": 48, "contact_atoms_over_3.6_angstrom_from_the_semiconductors": 31, "structure_from_the_learned_potential": {"lattice_angstrom": [[4.614, 2.664, 0.0], [-6.152, 10.655, 0.0], [-0.522, -0.614, 35.638]], "species": ["Nb", "Nb", "Nb", "Nb", "Nb", "Ge", "Nb", "Ge", "Nb", "Ge", "Nb", "Nb", "Nb", "Nb", "Nb", "Nb", "Si", "Si", "Si", "Si", "Si", "Si", "Si", "Si", "C", "C", "C", "C", "C", "C", "C", "C", "Si", "Si", "Si", "Si", "Si", "Si", "Si", "Si", "C", "C", "C", "C", "C", "C", "C", "C", "Si", "Si", "Si", "Si", "Si", "Si", "Si", "Si", "C", "C", "C", "C", "C", "C", "C", "C", "Si", "Si", "Si", "Si", "Si", "Si", "Si", "Si", "C", "C", "C", "C", "C", "C", "C", "C", "Si", "Si", "Si", "Si", "Si", "Si", "Si", "Si", "C", "C", "C", "C", "C", "C", "C", "C", "Si", "Si", "Si", "Si", "Si", "Si", "Si", "Si", "C", "C", "C", "C", "C", "C", "C", "C", "Si", "Si", "Si", "Si", "Si", "Si", "Si", "Si", "C", "C", "C", "C", "C", "C", "C", "C", "Si", "Si", "Si", "Si", "Si", "Si", "Si", "Si", "C", "C", "C", "C", "C", "C", "C", "C", "Si", "Si", "Si", "Si", "Si", "Si", "Si", "Si", "Si", "Nb", "Nb", "Nb", "Nb", "Nb", "Ge", "Nb", "Ge", "Nb", "Ge", "Nb", "Nb", "Nb", "Nb", "Nb", "Ge", "Nb", "Nb", "Nb", "Nb", "Ge", "Nb", "Nb", "Ge", "Nb", "Nb", "Nb", "Nb", "Ge", "Nb", "Nb", "Ge"], "cartesian_positions_angstrom": [[0.071, 11.132, -15.203], [0.179, 2.651, -14.825], [2.454, 4.083, -15.012], [-0.105, 6.195, -14.788], [-3.326, 11.461, -14.697], [-1.643, 8.81, -14.832], [1.456, 8.904, -14.555], [-1.388, 13.305, -14.215], [2.415, 6.482, -13.161], [0.519, 4.443, -12.856], [-3.159, 8.904, -12.492], [-1.386, 6.335, -12.343], [-0.04, 8.928, -12.403], [1.544, 0.929, -12.243], [3.049, 3.458, -12.346], [-1.553, 11.491, -12.324], [1.567, 7.94, -10.449], [-1.546, 8.023, -10.351], [-1.53, 2.718, -10.468], [0.041, 5.299, -10.384], [-3.085, 10.637, -10.329], [-0.023, 0.003, -10.326], [0.013, 10.651, -10.348], [1.493, 2.69, -10.34], [-1.524, 6.213, -9.805], [0.028, 8.868, -9.79], [-1.54, 11.532, -9.754], [-3.084, 8.877, -9.739], [3.055, 3.583, -9.788], [1.529, 0.892, -9.743], [1.548, 6.205, -9.763], [-0.023, 3.557, -9.726], [-1.529, 6.212, -7.892], [0.014, 8.872, -7.881], [-1.537, 11.543, -7.856], [3.066, 3.571, -7.882], [-3.075, 8.877, -7.845], [1.535, 0.896, -7.854], [-0.01, 3.56, -7.852], [1.543, 6.215, -7.873], [-3.07, 7.099, -7.266], [-1.529, 9.764, -7.263], [-4.613, 9.769, -7.252], [3.077, 1.785, -7.264], [0.001, 7.104, -7.267], [-0.005, 1.778, -7.253], [-1.544, 4.45, -7.252], [1.536, 4.443, -7.251], [-3.076, 12.438, -5.352], [-0.003, 1.778, -5.349], [-1.533, 9.768, -5.351], [-4.613, 9.77, -5.346], [0.0, 7.103, -5.357], [-3.072, 7.1, -5.354], [1.537, 4.442, -5.35], [-1.541, 4.445, -5.351], [-1.539, 11.544, -4.729], [1.538, 0.89, -4.727], [0.002, 8.879, -4.729], [-3.073, 8.879, -4.73], [1.537, 6.217, -4.726], [-1.537, 6.219, -4.726], [3.075, 3.554, -4.724], [-0.002, 3.554, -4.727], [-1.538, 11.543, -2.832], [1.538, 0.888, -2.832], [0.0, 8.879, -2.832], [-3.076, 8.879, -2.832], [1.538, 6.215, -2.832], [-1.538, 6.215, -2.832], [3.076, 3.552, -2.832], [0.0, 3.552, -2.832], [0.0, 10.655, -2.209], [-3.076, 10.655, -2.209], [-3.076, 5.327, -2.209], [-1.538, 7.991, -2.209], [-1.538, 2.664, -2.209], [0.0, 5.327, -2.209], [0.0, 0.0, -2.209], [1.538, 2.664, -2.209], [0.0, 10.655, -0.315], [-3.076, 10.655, -0.315], [-3.076, 5.327, -0.315], [-1.538, 7.991, -0.315], [-1.538, 2.664, -0.315], [0.0, 5.327, -0.315], [0.0, 0.0, -0.315], [1.538, 2.664, -0.315], [-1.538, 11.543, 0.315], [1.538, 0.888, 0.315], [0.0, 8.879, 0.315], [-3.076, 8.879, 0.315], [1.538, 6.215, 0.315], [-1.538, 6.215, 0.315], [3.076, 3.552, 0.315], [0.0, 3.552, 0.315], [-1.538, 11.543, 2.203], [1.538, 0.888, 2.203], [0.0, 8.879, 2.203], [-3.076, 8.879, 2.203], [1.538, 6.215, 2.203], [-1.538, 6.215, 2.203], [3.076, 3.552, 2.203], [0.0, 3.552, 2.203], [-3.076, 12.431, 2.826], [0.0, 1.776, 2.826], [-1.538, 9.767, 2.826], [-4.614, 9.767, 2.826], [0.0, 7.103, 2.826], [-3.076, 7.103, 2.826], [1.538, 4.44, 2.826], [-1.538, 4.44, 2.826], [-3.068, 12.43, 4.721], [0.01, 1.773, 4.708], [-1.544, 9.772, 4.734], [-4.62, 9.765, 4.732], [-0.004, 7.099, 4.716], [-3.081, 7.097, 4.724], [1.545, 4.447, 4.704], [-1.542, 4.442, 4.714], [-1.545, 11.55, 5.409], [1.551, 0.887, 5.363], [-0.013, 8.869, 5.356], [-3.084, 8.875, 5.365], [1.533, 6.216, 5.352], [-1.539, 6.216, 5.36], [3.084, 3.552, 5.33], [0.01, 3.553, 5.313], [0.017, 3.556, 7.169], [3.089, 3.57, 7.2], [-3.097, 8.85, 7.248], [-0.02, 8.847, 7.241], [1.564, 0.901, 7.251], [-1.538, 6.203, 7.253], [1.535, 6.213, 7.25], [-1.545, 11.552, 7.334], [-1.525, 2.673, 7.779], [-3.068, 5.318, 7.842], [1.571, 2.69, 7.833], [-0.027, 10.614, 7.875], [-0.003, 5.302, 7.858], [0.011, 0.063, 7.893], [-1.573, 7.977, 7.909], [-3.087, 10.616, 7.936], [-1.282, 2.688, 9.638], [0.085, 0.729, 9.677], [0.12, 10.186, 9.712], [-3.065, 5.58, 9.72], [1.349, 2.837, 9.732], [0.012, 4.999, 9.752], [-3.111, 10.375, 9.824], [-1.847, 7.982, 9.824], [-1.685, 12.33, 11.163], [1.79, 6.309, 11.405], [-4.29, 11.647, 11.651], [-1.198, 6.325, 11.702], [-1.505, 9.808, 11.84], [-3.883, 8.618, 11.916], [0.17, 3.738, 12.206], [3.134, 3.971, 12.172], [0.751, 8.405, 13.032], [-1.722, 12.638, 13.637], [-3.34, 10.228, 14.118], [-1.859, 7.586, 14.042], [1.21, 2.158, 14.06], [0.781, 5.572, 14.114], [-1.568, 4.261, 14.144], [-0.423, 10.484, 14.637], [3.153, 4.11, 15.116], [0.733, 8.382, 15.814], [0.558, 3.303, 16.3], [-2.881, 11.956, 16.303], [-5.197, 10.627, 16.295], [-0.971, 6.01, 16.339], [-2.472, 8.62, 16.36], [1.961, 6.218, 16.818], [-0.455, 10.478, 17.505], [3.166, 4.122, 17.97], [-3.118, 9.735, 18.616], [-0.415, 7.722, 18.587], [-2.713, 6.388, 18.581], [1.462, 1.66, 18.517], [-0.073, 4.339, 18.54], [-1.721, 12.601, 18.911], [1.997, 6.146, 19.619]]}, "structure_relaxed_in_r2scan": {"lattice_angstrom": [[4.614, 2.664, 0.0], [-6.152, 10.655, 0.0], [-0.735, -0.193, 35.593]], "species": ["Nb", "Nb", "Nb", "Nb", "Nb", "Ge", "Nb", "Ge", "Nb", "Ge", "Nb", "Nb", "Nb", "Nb", "Nb", "Nb", "Si", "Si", "Si", "Si", "Si", "Si", "Si", "Si", "C", "C", "C", "C", "C", "C", "C", "C", "Si", "Si", "Si", "Si", "Si", "Si", "Si", "Si", "C", "C", "C", "C", "C", "C", "C", "C", "Si", "Si", "Si", "Si", "Si", "Si", "Si", "Si", "C", "C", "C", "C", "C", "C", "C", "C", "Si", "Si", "Si", "Si", "Si", "Si", "Si", "Si", "C", "C", "C", "C", "C", "C", "C", "C", "Si", "Si", "Si", "Si", "Si", "Si", "Si", "Si", "C", "C", "C", "C", "C", "C", "C", "C", "Si", "Si", "Si", "Si", "Si", "Si", "Si", "Si", "C", "C", "C", "C", "C", "C", "C", "C", "Si", "Si", "Si", "Si", "Si", "Si", "Si", "Si", "C", "C", "C", "C", "C", "C", "C", "C", "Si", "Si", "Si", "Si", "Si", "Si", "Si", "Si", "C", "C", "C", "C", "C", "C", "C", "C", "Si", "Si", "Si", "Si", "Si", "Si", "Si", "Si", "Si", "Nb", "Nb", "Nb", "Nb", "Nb", "Ge", "Nb", "Ge", "Nb", "Ge", "Nb", "Nb", "Nb", "Nb", "Nb", "Ge", "Nb", "Nb", "Nb", "Nb", "Ge", "Nb", "Nb", "Ge", "Nb", "Nb", "Nb", "Nb", "Ge", "Nb", "Nb", "Ge"], "cartesian_positions_angstrom": [[0.018, 10.809, -15.216], [-0.022, 2.362, -14.976], [2.266, 3.713, -14.986], [-0.234, 5.771, -14.83], [-3.353, 11.122, -14.675], [-1.654, 8.368, -14.859], [1.344, 8.569, -14.557], [-1.412, 13.102, -14.21], [2.33, 6.219, -13.144], [0.467, 4.097, -12.902], [-3.232, 8.857, -12.613], [-1.344, 6.199, -12.352], [-0.128, 8.827, -12.4], [1.509, 1.132, -12.347], [3.175, 3.589, -12.311], [-1.595, 11.485, -12.248], [1.54, 7.908, -10.477], [-1.578, 7.99, -10.405], [-1.518, 2.76, -10.43], [0.053, 5.312, -10.368], [-3.123, 10.611, -10.396], [0.009, 0.022, -10.357], [0.008, 10.621, -10.384], [1.511, 2.706, -10.326], [-1.549, 6.19, -9.809], [-0.001, 8.842, -9.797], [-1.551, 11.525, -9.79], [-3.098, 8.858, -9.746], [3.072, 3.598, -9.783], [1.543, 0.902, -9.74], [1.547, 6.206, -9.713], [0.002, 3.575, -9.694], [-1.538, 6.198, -7.905], [0.002, 8.854, -7.901], [-1.546, 11.536, -7.893], [3.074, 3.568, -7.879], [-3.083, 8.866, -7.864], [1.538, 0.892, -7.859], [-0.001, 3.557, -7.836], [1.539, 6.213, -7.85], [-3.079, 7.085, -7.271], [-1.536, 9.758, -7.272], [-4.621, 9.761, -7.261], [3.078, 1.781, -7.26], [-0.012, 7.093, -7.252], [-0.0, 1.772, -7.239], [-1.542, 4.441, -7.232], [1.544, 4.438, -7.228], [-3.073, 12.431, -5.355], [-0.001, 1.773, -5.347], [-1.537, 9.762, -5.363], [-4.616, 9.763, -5.357], [-0.007, 7.102, -5.354], [-3.076, 7.097, -5.364], [1.541, 4.44, -5.342], [-1.54, 4.444, -5.345], [-1.538, 11.537, -4.728], [1.54, 0.884, -4.726], [-0.0, 8.879, -4.728], [-3.077, 8.874, -4.731], [1.534, 6.216, -4.719], [-1.542, 6.216, -4.72], [3.077, 3.547, -4.717], [-0.001, 3.549, -4.719], [-1.538, 11.543, -2.832], [1.538, 0.888, -2.832], [0.0, 8.879, -2.832], [-3.076, 8.879, -2.832], [1.538, 6.215, -2.832], [-1.538, 6.215, -2.832], [3.076, 3.552, -2.832], [0.0, 3.552, -2.832], [0.0, 10.655, -2.209], [-3.076, 10.655, -2.209], [-3.076, 5.327, -2.209], [-1.538, 7.991, -2.209], [-1.538, 2.664, -2.209], [0.0, 5.327, -2.209], [0.0, 0.0, -2.209], [1.538, 2.664, -2.209], [0.0, 10.655, -0.315], [-3.076, 10.655, -0.315], [-3.076, 5.327, -0.315], [-1.538, 7.991, -0.315], [-1.538, 2.664, -0.315], [0.0, 5.327, -0.315], [0.0, 0.0, -0.315], [1.538, 2.664, -0.315], [-1.538, 11.543, 0.315], [1.538, 0.888, 0.315], [0.0, 8.879, 0.315], [-3.076, 8.879, 0.315], [1.538, 6.215, 0.315], [-1.538, 6.215, 0.315], [3.076, 3.552, 0.315], [0.0, 3.552, 0.315], [-1.538, 11.543, 2.203], [1.538, 0.888, 2.203], [0.0, 8.879, 2.203], [-3.076, 8.879, 2.203], [1.538, 6.215, 2.203], [-1.538, 6.215, 2.203], [3.076, 3.552, 2.203], [0.0, 3.552, 2.203], [-3.076, 12.431, 2.826], [0.0, 1.776, 2.826], [-1.538, 9.767, 2.826], [-4.614, 9.767, 2.826], [0.0, 7.103, 2.826], [-3.076, 7.103, 2.826], [1.538, 4.44, 2.826], [-1.538, 4.44, 2.826], [-3.077, 12.425, 4.733], [0.009, 1.778, 4.717], [-1.541, 9.774, 4.74], [-4.615, 9.755, 4.751], [0.005, 7.099, 4.708], [-3.07, 7.102, 4.717], [1.544, 4.443, 4.705], [-1.535, 4.447, 4.711], [-1.549, 11.55, 5.419], [1.541, 0.881, 5.375], [0.002, 8.875, 5.32], [-3.071, 8.867, 5.378], [1.544, 6.214, 5.335], [-1.53, 6.222, 5.334], [3.082, 3.552, 5.334], [0.008, 3.556, 5.316], [0.011, 3.56, 7.177], [3.061, 3.563, 7.215], [-3.074, 8.843, 7.286], [0.01, 8.861, 7.191], [1.553, 0.902, 7.277], [-1.524, 6.209, 7.219], [1.544, 6.227, 7.228], [-1.546, 11.546, 7.36], [-1.525, 2.671, 7.778], [-3.052, 5.333, 7.808], [1.54, 2.692, 7.88], [-0.012, 10.606, 7.897], [0.004, 5.314, 7.815], [-0.014, 0.07, 7.902], [-1.508, 7.975, 7.865], [-3.096, 10.612, 7.951], [-1.383, 2.779, 9.658], [-0.033, 0.684, 9.708], [0.036, 10.084, 9.734], [-3.108, 5.511, 9.691], [1.268, 2.854, 9.782], [-0.046, 5.107, 9.699], [-3.201, 10.414, 9.848], [-1.219, 8.032, 9.763], [-1.88, 12.182, 11.111], [1.537, 6.207, 11.423], [-4.5, 11.563, 11.661], [-1.435, 6.256, 11.615], [-1.711, 9.684, 11.847], [-4.064, 8.489, 11.925], [-0.118, 3.711, 12.205], [2.873, 3.844, 11.933], [0.561, 8.363, 13.042], [-1.948, 12.585, 13.572], [-3.589, 10.171, 14.102], [-2.069, 7.542, 14.013], [0.981, 2.075, 14.004], [0.54, 5.517, 14.092], [-1.814, 4.202, 14.155], [-0.681, 10.472, 14.605], [2.915, 4.032, 15.082], [0.475, 8.388, 15.817], [0.26, 3.297, 16.229], [-3.142, 11.951, 16.255], [-5.457, 10.618, 16.281], [-1.235, 6.007, 16.297], [-2.728, 8.622, 16.328], [1.685, 6.238, 16.749], [-0.744, 10.536, 17.442], [2.872, 4.14, 17.956], [-3.398, 9.803, 18.572], [-0.7, 7.787, 18.505], [-3.024, 6.452, 18.515], [1.192, 1.7, 18.452], [-0.387, 4.375, 18.51], [-2.029, 12.644, 18.865], [1.619, 6.236, 19.554]]}}], "notes_on_the_results": {"notes": ["the search could add or remove atoms at the chemical potentials given, as if from a reservoir, and the interface energy includes what that gained; had the two crystals been their only source, with pure elements left over, the same cells would give 2.05 J/m², or less if those elements reacted in turn"]}, "run_times": ["structure search with the learned potential PET-MAD (185 atoms): 898 s on 16 vCPUs (Intel Xeon).", "r²SCAN relaxation in our DFT code (185 atoms): 1,010 s on 16 vCPUs (AMD EPYC).", "r²SCAN single point in our DFT code (185 atoms): 895 s on 16 vCPUs (Intel Xeon)."]}